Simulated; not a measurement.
{"formula": "Li4Ta3NbO12", "space_group": "R3", "property": "Pockels effect", "method": {"name": "r²SCAN perturbation theory for χ⁽²⁾, the Raman tensors, the Born charges and the vibrations at Γ, in a clamped cell at 0 K and at low optical frequency", "program": "The DFT code, with our own scripts for combining those by Veithen, Gonze and Ghosez's formula", "known_error": "In our tests on ten bulk crystals with gaps over 1.5 eV in r²SCAN, a main entry was typically 16% from the measured one and 0.6 to 1.3 times it, but three or four times off against films of AlN and GaN, and other entries were rougher."}, "notes": ["r is in Voigt's notation, with x along a and z along c. Symmetry gives the entries that aren't listed, and all change sign in the inverted crystal.", "Each largest value is over all polarisations of the light and directions of the field. The field's sense, which isn't given, is the one that makes r positive, and its parts' signs follow that.", "A field E changes the refractive index n by −n³rE/2.", "The values leave out spin–orbit coupling.", "The remaining notes are on the crystal's structure and ground state.", "In a wide-gap oxide of Ti, V, Nb, Ta, Mo or W, the gap in r²SCAN is typically 0 to 15% below the measured edge of absorption, by our tests."], "structure": {"cell": {"a": 5.136, "c": 27.638}, "sites": [["Li", "3a", 0, 0, 0], ["Li", "3a", 0, 0, 0.2489], ["Li", "3a", 0, 0, 0.4987], ["Li", "3a", 0, 0, 0.7482], ["Ta", "3a", 0, 0, 0.1405], ["Ta", "3a", 0, 0, 0.3905], ["Ta", "3a", 0, 0, 0.8904], ["Nb", "3a", 0, 0, 0.6402], ["O", "9b", 0.0459, 0.7025, 0.3567], ["O", "9b", 0.0469, 0.3439, 0.1067], ["O", "9b", 0.0469, 0.3436, 0.6066], ["O", "9b", 0.0471, 0.703, 0.8567]], "relaxed_in": "r²SCAN", "starting_structure": "an ordered model of a disordered alloy, made by putting other elements into a structure from the Materials Project or the Crystallography Open Database and relaxing it with the learned potential PET-OMat"}, "values": {"largest_r_pm_per_V": 26.4, "largest_n3r_pm_per_V": 270, "largest_n3r_over_the_permittivity_along_the_field_pm_per_V": 8.56, "of_the_largest_r": {"light_polarised": "along c", "field": "along c", "electrons_part_pm_per_V": 2.96, "ions_part_pm_per_V": 23.4, "clamped_permittivity_along_the_field": 31.5, "vibrations_that_give_most": [{"frequency_cm-1": 223, "part_pm_per_V": 18.9, "kinetic_energy": "72% on O and 10% on Nb"}, {"frequency_cm-1": 602, "part_pm_per_V": 3.84, "kinetic_energy": "98% on O"}]}, "r_pm_per_V": {"r33": -26.4, "r51": -13.0, "r13": -8.34, "r22": 3.24, "r11": 0.31, "r41": 0.02}, "electrons_parts_pm_per_V": {"r33": -2.96, "r51": -0.62, "r13": -0.62, "r22": -0.03, "r11": 0.04, "r41": 0.0}, "ions_parts_pm_per_V": {"r33": -23.4, "r51": -12.4, "r13": -7.72, "r22": 3.27, "r11": 0.27, "r41": 0.02}, "refractive_indices_for_light_polarised": {"across c": 2.175, "along c": 2.17}}, "ground_state": {"method": "r²SCAN", "program": "dft", "energy_above_hull_meV_per_atom": 1, "magnetic_order": "none"}, "notes_on_the_results": {"notes": ["The electrons' response keeps r²SCAN's own gap, which is about 4.2 eV on its k-mesh, though a mesh can miss the band edges. The cell is clamped, as above its acoustic resonances, so the part that a piezoelectric strain adds is left out.", "The product n³r is largest for about the same light and field as r.", "The ratio of n³r to the clamped permittivity along the field is largest for about the same light and field as r."]}, "run_times": {"this_property": ["r²SCAN DFPT Raman tensors and χ⁽²⁾ with their ground state (20 atoms, 3×3×3 k-mesh, 6×6×6 k-mesh for the density and further k-points of its own for the field's response): 2.1 min on 16 vCPUs (Intel Xeon).", "r²SCAN DFPT Γ-point phonons, permittivity and Born charges with their ground state (20 atoms, 49 k-points, 49-point k-mesh for the density and further k-points of its own for the field's response): 32 s on 16 vCPUs (AMD EPYC).", "Together these used 42 vCPU-minutes."]}}